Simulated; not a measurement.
{"formula": "ZnIn2TeS3", "space_group": "P1", "property": "Seebeck coefficient against doping and temperature", "of": {"carriers": "electrons"}, "method": {"name": "Boltzmann equation at a constant relaxation time, on HSE06's bands with spin–orbit coupling, as our own script fitted them to its levels and r²SCAN's", "program": "The DFT code and BoltzTraP2 26.3.1", "known_error": "In our only tests with gaps over 1 eV in r²SCAN, on three oxides and TiCoSb, whose gaps reach 2.2 eV, it fell short of all 14 measured coefficients, typically by a third."}, "notes": ["BoltzTraP2 interpolated the bands from 589 k-points that symmetry leaves distinct, and misses further points near the edges by about 1 meV.", "Each mass is that of one parabolic band with as many electrons and the same conductivity or Seebeck coefficient.", "The values without an axis are for grains of all orientations side by side. In so low a symmetry the axes are the conductivity's principal ones, which are found anew at each doping and temperature.", "While one sign of carrier conducts, the coefficient depends on how the relaxation time changes with energy, and not on its length. The second set of values has scattering in proportion to the density of states, which in doped crystals missed measurements by more, nearly always falling short, and sometimes had the wrong sign.", "Doping only moves the Fermi level in the static crystal's bands, which is crude at 10²¹ per cm³. Phonon drag and polarons are left out, and whether the crystal can be so doped or so heated isn't calculated.", "The remaining notes are on the crystal's structure and ground state.", "The gap in r²SCAN+rVV10 is typically 20 to 30% too narrow, by our tests."], "caution": "Some of these results are doubtful; see the notes after them.", "values": {"net_doping_per_cm3": [1e+18, 1e+19, 1e+20, 1e+21], "seebeck_coefficient_microvolt_per_K": {"300 K": [-292, -118, -32, null], "600 K": [-381, -193, -65, null], "900 K": [-438, -247, -100, null]}, "seebeck_coefficient_with_scattering_by_density_of_states_microvolt_per_K": {"300 K": [-246, -80, -10, null], "600 K": [-327, -142, -22, null], "900 K": [-377, -186, -36, null]}, "seebeck_coefficient_by_axis_microvolt_per_K": {"best conducting": {"300 K": [-290, -117, -32, null], "600 K": [-380, -193, -66, null], "900 K": [-438, -247, -102, null]}, "second": {"300 K": [-293, -118, -32, null], "600 K": [-382, -194, -65, null], "900 K": [-438, -247, -99, null]}, "third": {"300 K": [-293, -118, -32, null], "600 K": [-382, -194, -64, null], "900 K": [-439, -247, -97, null]}}, "conductivity_over_relaxation_time_1e18_per_ohm_m_s": {"300 K": [0.13, 1.3, 9.7, null], "600 K": [0.12, 1.2, 9.4, null], "900 K": [0.11, 1.1, 9.0, null]}, "conductivity_over_relaxation_time_by_axis_1e18_per_ohm_m_s": {"best conducting": {"300 K": [0.15, 1.5, 11, null], "600 K": [0.14, 1.4, 11, null], "900 K": [0.13, 1.3, 11, null]}, "second": {"300 K": [0.12, 1.2, 9.4, null], "600 K": [0.12, 1.1, 9.1, null], "900 K": [0.11, 1.1, 8.7, null]}, "third": {"300 K": [0.11, 1.1, 8.4, null], "600 K": [0.11, 1.0, 8.2, null], "900 K": [0.098, 0.96, 7.8, null]}}, "fermi_level_above_the_conduction_band_bottom_eV": {"300 K": [-0.02, 0.07, 0.32, null], "600 K": [-0.1, 0.04, 0.31, null], "900 K": [-0.2, -0.01, 0.29, null]}, "conductivity_mass_in_electron_masses": {"300 K": [0.22, 0.22, 0.29, null], "600 K": [0.23, 0.24, 0.3, null], "900 K": [0.25, 0.26, 0.31, null]}, "seebeck_mass_in_electron_masses": {"300 K": [0.21, 0.2, 0.23, null], "600 K": [0.21, 0.21, 0.24, null], "900 K": [0.22, 0.22, 0.26, null]}, "highest_power_factor_over_relaxation_time_1e10_W_per_m_K2_s": {"300 K": 1.8, "600 K": 4.8, "900 K": 11}, "doping_at_that_power_factor_per_cm3": {"300 K": 8e+18, "600 K": 2e+19, "900 K": 3e+20}, "seebeck_coefficient_at_that_power_factor_microvolt_per_K": {"300 K": -135, "600 K": -137, "900 K": -75}, "with_a_coefficient_of_at_least_100_microvolt_per_K": {"highest_power_factor_over_relaxation_time_1e10_W_per_m_K2_s": {"900 K": 9.0}, "doping_at_that_power_factor_per_cm3": {"900 K": 7e+19}, "seebeck_coefficient_at_that_power_factor_microvolt_per_K": {"900 K": -119}}, "gap_of_these_bands_eV": 1.97}, "structure": {"cell": {"a": 5.636, "b": 5.672, "c": 6.837, "alpha": 112.42, "beta": 112.2, "gamma": 91.64}, "sites": [["Zn", "1a", 0, 0, 0], ["In", "1a", 0.5124, 0.4818, 0.9941], ["In", "1a", 0.7378, 0.2176, 0.4791], ["Te", "1a", 0.1402, 0.6466, 0.703], ["S", "1a", 0.3581, 0.3534, 0.2422], ["S", "1a", 0.6344, 0.0946, 0.7533], ["S", "1a", 0.8934, 0.8575, 0.2417]], "relaxed_in": "r²SCAN+rVV10", "starting_structure": "a calculated one from the Open Quantum Materials Database"}, "ground_state": {"method": "r²SCAN+rVV10", "program": "dft", "energy_above_hull_meV_per_atom": 46, "magnetic_order": "none"}, "notes_on_the_results": {"notes": ["The bands are r²SCAN's, corrected by a fit to HSE06's own levels at 55 k-points. Near the edges the fit misses a point that is left out of it by about 2 meV, on average.", "The bands have a gap of 1.97 eV, against a gap of 1.52 eV in r²SCAN with spin–orbit coupling.", "Within 0.3 eV of their bottom, the conduction bands have minima at Γ (one valley).", "A null Seebeck coefficient at one doping is where the Fermi level would lie over 0.5 eV beyond the gap, which wasn't calculated.", "The highest power factor is sought among the dopings of 10¹⁷ to 10²¹ per cm³ that give the coefficient the carriers' own sign, and leave the Fermi level within 0.5 eV of the gap. At 900 K it is still rising at one of those limits. At 900 K its coefficient is under 100 μV/K in size, so the carriers' own conduction of heat would leave a poor thermoelectric."]}, "run_times": {"this_property": ["r²SCAN single point (7 atoms, 4×4×4 k-mesh): 12 s on 4 vCPUs (AMD EPYC).", "r²SCAN single point (7 atoms, 294 k-points): 12 s on 16 vCPUs (AMD EPYC).", "r²SCAN single point with band energies (7 atoms, 4×4×4 k-mesh, bands at 202 k-points): 10 s on 16 vCPUs (AMD EPYC).", "r²SCAN single point with band energies (7 atoms, 4×4×4 k-mesh, bands at 7 k-points): 13 s on 4 vCPUs (AMD EPYC).", "r²SCAN+SOC single point with band energies, 7 runs (7 atoms, 4×4×4 k-mesh): from 11 s (bands at 19 k-points) to 44 s (bands at 137 k-points) on 16 vCPUs, summing to 2.6 min.", "Gaussian-process model of a hybrid's correction to the bands, 3 runs: 3 s each on 4 vCPUs (AMD EPYC), summing to 9 s.", "HSE06+SOC single point with band energies, 2 runs (7 atoms, 36 k-points, light settings): 2.7 min (bands at 16 k-points) and 3.9 min (bands at 20 k-points) on 16 vCPUs (Intel Xeon).", "BoltzTraP2, band interpolation and Boltzmann transport (7 atoms, 10 bands, 589 irreducible k-points): 13 s on 4 vCPUs (AMD EPYC).", "BoltzTraP2, band interpolation and search for valleys (7 atoms, 10 bands, 589 irreducible k-points): 9 s on 4 vCPUs (AMD EPYC).", "Together these used 2.6 vCPU-hours."]}}